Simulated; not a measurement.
{"formula": "BaIn6Bi4", "space_group": "P-6m2", "property": "plasma frequency and Fermi velocity", "method": {"name": "r²SCAN+rVV10", "program": "The DFT code and BoltzTraP2 26.3.1", "known_error": "In our tests on 28 metals, its plasma frequencies missed the measured ones by 13% in the median and were mostly too high, most of all in the magnets Fe and FeSn, at 1.7 and 2.6 times the measured."}, "notes": ["BoltzTraP2 interpolated the bands from 2240 irreducible k-points. The sums over the Fermi surface are at 300 K, without spin–orbit coupling. The plasma frequency is Drude's, unscreened. All electrons are taken to have one mean free path λ, which isn't calculated. Correlations that make electrons heavier are left out."], "values": {"plasma_frequency_eV": 2.16, "rms_fermi_velocity_1e5_m_per_s": 4.01, "resistivity_times_mean_free_path_1e-16_ohm_m2": 45.4, "lowest_plasma_frequency_eV": 2.15, "highest_plasma_frequency_eV": 2.2, "resistivity_times_mean_free_path_along_best_axis_1e-16_ohm_m2": 43.6, "resistivity_times_mean_free_path_along_worst_axis_1e-16_ohm_m2": 46.3}, "structure": {"cell": {"a": 9.245, "c": 4.793}, "sites": [["Ba", "1a", 0, 0, 0], ["In", "3j", 0.5437, 0.4563, 0], ["In", "3k", 0.2006, 0.7994, 0.5], ["Bi", "1c", "1/3", "2/3", 0], ["Bi", "3k", 0.817, 0.183, 0.5]], "relaxed_in": "r²SCAN+rVV10", "starting_structure": "a calculated one from the Alexandria database"}, "ground_state": {"method": "r²SCAN+rVV10", "program": "dft", "energy_above_hull_meV_per_atom": 107, "magnetic_order": "none"}, "notes_on_the_results": {"notes": ["The plasma frequency is 2.15 eV in the ab plane and 2.20 along c, with a root mean square of 2.16. On their own k-mesh, these sums have 0.36 states per eV and atom at the Fermi level.", "The resistivity times λ is 46.3 × 10⁻¹⁶ Ω m² in the ab plane and 43.6 along c, with a harmonic mean of 45.4."]}, "run_times": {"this_property": ["r²SCAN+rVV10 single point with band energies, 11 runs (11 atoms, 200 k-points): from 10 s (bands at 30 k-points) to 2.4 min (bands at 2,240 k-points) on 16 vCPUs, summing to 8.5 min.", "BoltzTraP2, band interpolation and Boltzmann transport, 6 runs (11 atoms): from 3 s (4 bands, 30 irreducible k-points) to 54 s (5 bands, 2,240 irreducible k-points) on 4 vCPUs, summing to 76 s.", "Together these used 2.3 vCPU-hours."]}}